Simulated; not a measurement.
{"formula": "LiHfPd6", "space_group": "P4/mmm", "property": "relaxed structure and formation energy", "method": {"name": "r²SCAN", "program": "dft", "known_error": "On alloys and other crystals with few anions or none in our tests, it missed measured formation enthalpies by 0.05 eV per atom and volumes by 1.5% on average. Its competing phases and elements may have used any of our builds. Put on one zero, their energies agreed within 0.13 meV per atom in nine of ten, but about one magnetic run in fifty ended in another state."}, "notes": ["A learned potential took the relaxation's first steps, and DFT finished it. No distortion of lower symmetry was looked for, except any that an order of spins or orbitals brings, so the crystal may be unstable against one.", "The values with spin–orbit coupling rest on a further run, with no atom moved. All the others leave it out.", "The hull is built from a list of measured and predicted phases of these elements, in the same method. Most of those were relaxed by a learned potential and then loosely by DFT, which in a few left the potential's cell as it was.", "In our tests the cohesive energies of 22 transition metals missed by 0.4 eV per atom on average, and a compound carries its elements' errors in proportion.", "The states at the Fermi level are averaged over about 0.1 eV.", "A label such as Pd1 counts that element's sites, in the structure's order.", "The formation energy is relative to bcc Li, hcp Hf and fcc Pd (ferromagnetic in r²SCAN, unlike the real metal; the moments lower that metal by about 10 meV per Pd atom).", "Our list of phases has no other structure of this formula, so none was compared."], "values": {"formation_energy_eV_per_atom": -0.577, "energy_above_hull_meV_per_atom": 14, "cohesive_energy_eV_per_atom": 4.64, "band_gap_eV": 0.0, "states_at_fermi_level_per_eV_per_atom": 0.83, "unenhanced_sommerfeld_coefficient_mJ_per_K2_per_mol_of_atoms": 1.97, "density_g_per_cm3": 11.26, "volume_Å3_per_atom": 15.19, "magnetic_order": "none", "formation_energy_with_spin_orbit_eV_per_atom": -0.575, "band_gap_with_spin_orbit_eV": 0.0, "states_at_fermi_level_with_spin_orbit_per_eV_per_atom": 0.81, "dimensions_of_bonding": 3, "is_polar": false, "nearest_neighbours_Å": {"Li–Pd": 2.76, "Pd–Pd": 2.77, "Hf–Pd": 2.78}, "neighbours": {"Li": "12 Pd (8 at 2.76 and 4 at 2.80 Å) [cuboctahedron]", "Hf": "12 Pd (8 at 2.78 and 4 at 2.80 Å) [cuboctahedron]", "Pd1": "8 Pd at 2.77 Å, 2 Li at 2.80 Å and 2 Hf at 2.80 Å [cuboctahedron]", "Pd2": "2 Li at 2.76 Å, 8 Pd (4 at 2.77, 2 at 2.79 and 2 at 2.82 Å) and 2 Hf at 2.78 Å [cuboctahedron]"}, "shortest_distances_of_other_pairs_Å": {"Li–Li": 3.87, "Hf–Hf": 3.87, "Li–Hf": 3.96}, "lowest_mixture_of_other_formulas": [{"formula": "HfPd5", "space_group": "Cmmm", "share_of_atoms": 0.429, "formation_energy_eV_per_atom": -0.64, "structure_is_from": "the Materials Project"}, {"formula": "LiHf3Pd12", "space_group": "P4/mmm", "share_of_atoms": 0.286, "formation_energy_eV_per_atom": -0.737, "structure_is_from": "Alexandria"}, {"formula": "Li3Pd5", "space_group": "R-3m", "share_of_atoms": 0.286, "formation_energy_eV_per_atom": -0.371, "structure_is_by_analogy": true}], "energy_above_that_mixture_meV_per_atom": 14}, "structure": {"cell": {"a": 5.605, "c": 3.868}, "sites": [["Li", "1a", 0, 0, 0], ["Hf", "1c", 0.5, 0.5, 0], ["Pd", "2f", 0, 0.5, 0], ["Pd", "4k", 0.2485, 0.2485, 0.5]], "relaxed_in": "r²SCAN", "before_relaxation": {"source": "a calculated one from the Alexandria database", "space_group": "P4/mmm", "cell": {"a": 5.647, "c": 3.902}, "sites": [["Li", "1a", 0, 0, 0], ["Hf", "1c", 0.5, 0.5, 0], ["Pd", "2f", 0, 0.5, 0], ["Pd", "4k", 0.249, 0.249, 0.5]]}}, "notes_on_the_results": {"notes": ["The relaxed crystal is itself among the listed phases, one from Alexandria.", "No lower state came from starting with parallel or opposed spins."]}, "run_times": {"relaxation_and_ground_state": ["The learned potential PET-MAD, first guess at the structure, which DFT may not use (8 atoms): 12 s on 4 vCPUs (AMD EPYC).", "r²SCAN single point, 18 runs: from 10 s (8 atoms, 250 k-points, light settings) to 79 s (16 atoms, 150 k-points, spin-polarised, light settings) on 4 vCPUs (Intel Xeon), summing to 8.4 min.", "r²SCAN relaxation (8 atoms, 300 k-points, 4 steps): 20 s on 4 vCPUs (Intel Xeon).", "r²SCAN single point with band energies (8 atoms, 350 k-points, bands at 194 k-points): 24 s on 4 vCPUs (Intel Xeon).", "r²SCAN single point with density of states (8 atoms, 200 k-points, 1,600-point k-mesh for the density of states): 21 s on 4 vCPUs (Intel Xeon).", "r²SCAN+SOC single point with density of states (8 atoms, 200 k-points, 1,600-point k-mesh for the density of states): 19 s on 16 vCPUs (Intel Xeon).", "Together these used 44 vCPU-minutes."]}}